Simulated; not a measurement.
{"kind": "the pinning of a ferroelectric domain wall by a point defect", "material": "ZnO", "phase": "wurtzite (P6₃mc), whose non-polar parent has flat hexagonal layers. That phase is assumed, and needn't be the stable one, nor switch in practice", "condition": "on its own relaxed lattice", "wall": "180° wall on (11-20), the armchair inversion boundary", "defect": "a vacancy of O, with a charge of +2", "site": "at (0.667, 0.333, 0) of the non-polar parent's cell", "method": "Plane-wave PAW DFT at 0 K, with no applied field and no zero-point energy, in our DFT code, whose builds are named with the runs below. The main method is r²SCAN+rVV10, on whose forces the structures were relaxed. The periodic cell has 240 sites and two walls, and is 24 Å long. Its vectors are held at the clean cell's, midway through a step. The defect repeats every 10.4 Å along the wall, one to 116 Å², and every energy is for that area. A uniform background balances its charge, with no correction. Its images make a charged sheet, whose field can attract a wall that is more polarisable than a domain. One wall was put at 6 places, 1.6 Å apart. At each, the defect began on its own site, wherever the switching had carried that, and its diffusion wasn't searched. Deep in a domain the defect lies 7.3 Å or more from either wall. Each time DFT relaxed it, the learned potential PET-MAD then relaxed 11 shaken copies, and DFT tried the lowest other forms that it found, and those from the wall's other places, if any. A wall's stated distance leaves out any slide or lean of under a fifth of a step. At its lowest place, the host's moves and any empty site count from a clean cell whose wall lies only about there, which can shift them by 0.1 Å or more. A climbing elastic band joins each place to the next. It began on the clean wall's path, and on another too where PET-MAD found a lower one from other orders of the moving rows. The wall was held flat, so that all the rows of atoms in one plane reverse together, and PET-MAD proposed the band's steps. A wall that moves row by row meets lower barriers. The values in r²SCAN, PBEsol, LDA and HSE06 are single points on the main method's structures, stretched to each one's own lattice, which tend to agree better than separate relaxations would. Our DFT code's energies are on a shifted 2×2×1 k-mesh, at a cutoff of 540 eV (510 in HSE06). Its search for lower electronic states was on for each of those points, which were closed shells, without spin.", "numerical_checks": "For 55 cases in AlN, GaN and ZnO, a cell of 1.5 or 2 times the area, with longer columns, changed 54 bindings by 0.012 eV on average (7% of their mean size, and 0.15 eV at most, though some under 0.04 eV rose by half or more), and one by 0.22 eV, or 46% (GaN's N vacancy with a charge of +3, which took another form in the wider cell). But the barrier through the defect, less the clean wall's, fell in 46 of the 47 that have one, on average by about 100% of its mean size, and in nine enough to change its sign. For three defects in PbTiO₃, at 2.25 times the area, those two changes were 27% and 87%. For six at HfO₂'s Pbca wall, at twice the area, they were 7% and 104%, and for a charged vacancy the second changed sign. At another of HfO₂'s (010) walls three bindings fell by 8 to 38%, most for a charged vacancy that had held the wall partway through a step. So barriers, and such bindings, hold only for the cell that is named. Other walls of fluorites, and the niobates, hadn't been compared so. In 16 cases VASP's bindings on the same structures differed by 4% on average. Three times as many shaken copies changed none of 15 defects in AlN, HfO₂ and PbTiO₃ by over 1 meV, but shakes can miss a lower form altogether. Only fluorites can have had such starts, and the method says if they did. ", "series": ["The 180° wall on (11-20), the armchair inversion boundary, in ZnO, on its own relaxed lattice, with a defect at (0.667, 0.333, 0) of the non-polar parent's cell, in a supercell of 240 sites, changing the defect"], "lab_check": "No measured barrier or binding energy was found, nor any directly measured wall energy, so those are unchecked. The main method met five of six marks on walls' structure and gap, which were set beforehand. At GaN's (10-10) wall one domain's Ga layers lie 7.5 pm along c from the other's N layers, against a measured 8 ± 1 (7% less), and the wall expands by 4.7 pm, against 0 ± 4, which is the miss (1.7% of the planes' spacing; Labat et al., doi:10.1021/acsnano.5b03857). That plane is lower than (11-20), as is seen. The gap there is unchanged within 0.4%, where luminescence suggests a fall of 0.55% (arXiv:1607.04036). That met its mark only barely, so small changes of a gap shouldn't be trusted. In GaN with 31% Sc, the steps between facing columns are 2% larger for the metals, and 15% smaller for N, than those imaged in a film that its authors modelled at that share (arXiv:2312.08645).", "frame": "The wall lies in the xy plane, with the domain A above it and B below, and a step moves it upwards, so that B grows. From the non-polar parent, A's cations are shifted against its anions towards +x, and B's towards −x, and at a 90° wall both towards +z as well. A row is a line of atoms along x.", "meanings": "The binding energy is how far the lowest of the wall's places lies below the defect deep in the domain that it prefers. It's about zero or negative for a defect that repels the wall. The highest climb is the largest rise from any place to a later one as the wall passes, where steps beyond those calculated are taken to have the clean barrier.", "binding_energy_eV": {"r²SCAN+rVV10": 0.196, "r²SCAN": 0.175, "PBEsol": 0.171, "LDA": 0.192, "HSE06": 0.145}, "energy_deep_in_B_less_that_deep_in_A_eV": {"r²SCAN+rVV10": 0.0, "r²SCAN": 0.0, "PBEsol": 0.0, "LDA": 0.0, "HSE06": -0.001}, "clean_wall's_barrier_eV": {"r²SCAN+rVV10": 0.975, "r²SCAN": 0.966, "PBEsol": 0.956, "LDA": 1.039, "HSE06": 0.965}, "barrier_of_the_step_through_the_defect_upwards_and_downwards_eV": {"r²SCAN+rVV10": [0.687, 0.687], "r²SCAN": [0.698, 0.698], "PBEsol": [0.679, 0.679], "LDA": [0.729, 0.729], "HSE06": [0.729, 0.729]}, "highest_climb_to_pass_the_defect_upwards_and_downwards_eV": {"r²SCAN+rVV10": [1.175, 1.174], "r²SCAN": [1.144, 1.143], "PBEsol": [1.13, 1.13], "LDA": [1.235, 1.235], "HSE06": [1.117, 1.114]}, "agreement": "The methods agree on the sign of the defect's binding energy to the wall, and span 26% of the largest value. The methods agree on the sign of the barrier of the step through the defect, as the mean of its two directions, less the clean wall's, and span 24% of the largest value. The methods agree on the sign of the highest climb to pass the defect, in the harder direction, less the clean wall's barrier, and span 24% of the largest value.", "as_the_wall_passes": {"states": ["defect deep in A", "wall 4.0 Å below the defect", "top of band 1", "wall 2.4 Å below the defect", "top of band 2", "wall 0.8 Å below the defect", "top of band 3", "wall 0.8 Å above the defect", "top of band 4", "wall 2.4 Å above the defect", "top of band 5", "wall 4.0 Å above the defect", "defect deep in B"], "energies_eV": {"r²SCAN+rVV10": [0.0, -0.016, 0.977, 0.083, 0.723, -0.197, 0.49, -0.197, 0.722, 0.083, 0.978, -0.016, 0.0], "r²SCAN": [0.0, -0.018, 0.967, 0.087, 0.739, -0.176, 0.522, -0.176, 0.74, 0.087, 0.969, -0.018, 0.0], "PBEsol": [0.0, -0.017, 0.959, 0.079, 0.723, -0.171, 0.508, -0.171, 0.722, 0.08, 0.959, -0.017, 0.0], "LDA": [0.0, -0.015, 1.043, 0.085, 0.778, -0.192, 0.537, -0.192, 0.777, 0.086, 1.043, -0.014, 0.0], "HSE06": [0.0, -0.024, 0.969, 0.105, 0.781, -0.145, 0.584, -0.146, 0.785, 0.105, 0.972, -0.024, -0.001]}}, "in_r²SCAN+rVV10": {"clean_wall_energy_mJ_per_m2": 213, "single_domain": {"lattice_Å": {"a": 3.226, "c": 5.195}, "change_of_polarisation_as_the_wall_passes_by_Berry_phases_µC_per_cm2": 170.3}, "deep_in_A": {"a vacancy of O": {"distances_of_the_nearest_counter_ions_from_the_empty_site_Å": [2.38, 2.41, 2.45, 2.45, 3.33]}, "furthest_move_of_a_host_atom": "Zn, by 0.48 Å"}, "deep_in_B": {"a vacancy of O": {"distances_of_the_nearest_counter_ions_from_the_empty_site_Å": [2.37, 2.41, 2.45, 2.45, 3.33]}, "furthest_move_of_a_host_atom": "Zn, by 0.48 Å"}, "at_the_lowest_of_the_wall's_places": {"a vacancy of O": {"distances_of_the_nearest_counter_ions_from_the_empty_site_Å": [2.34, 2.38, 2.41, 2.51, 3.23]}, "furthest_move_of_a_host_atom": "Zn, by 0.49 Å"}}, "from_the_last_filled_level_to_the_first_empty_one_on_the_k-mesh_deep_in_A_deep_in_B_and_at_the_lowest_place_eV": {"about": "The charged sheet bends the bands across this cell, which can narrow these by 1 eV or more, and in a squat cell its images can widen them. So they're neither the crystal's gap nor a lone defect's level.", "r²SCAN+rVV10": [1.39, 1.4, 1.4], "HSE06": [2.52, 2.53, 2.53], "with_the_walls_and_no_defect": {"r²SCAN+rVV10": 1.92, "HSE06": 3.17}}, "structure_in_r²SCAN+rVV10": {"about": "The atoms within 3.9 Å of the defect at the lowest of the wall's places, in Å from it.", "atoms": ["Zn -0.651 -2.244 -0.044", "Zn 0.179 1.149 2.071", "Zn -0.765 1.149 -1.976", "Zn 2.509 0.024 0.067", "O 2.045 0.921 1.682", "O 2.559 -1.866 0.028", "O -2.578 -1.852 -0.002", "O 2.605 0.938 -1.595", "O -2.614 0.926 -1.598", "O 0.029 -0.001 -3.229", "Zn -3.232 -0.029 -0.014", "O 0.052 -2.774 -1.664", "O 0.022 2.819 -1.599", "O -0.547 -2.784 1.745", "O -0.529 2.835 1.701", "O -0.559 -0.009 3.340", "O -3.117 0.925 1.683", "Zn 2.007 2.812 -1.609", "Zn 2.013 -0.003 -3.237", "Zn 2.040 -2.788 -1.620", "Zn -0.623 -1.858 -3.290", "Zn -0.578 3.796 -0.015", "Zn 0.089 -1.864 3.362"]}, "run_times": ["r²SCAN+rVV10 relaxation of the unit cell in our DFT code, with starts or steps proposed by the learned potential PET-MAD, and its Berry phases (4 atoms): 22 s on 8 vCPUs (AMD EPYC).", "r²SCAN+rVV10 relaxations and elastic bands of a clean wall in our DFT code, with starts or steps proposed by the learned potential PET-MAD (60 atoms): 844 s on 8 vCPUs (AMD EPYC).", "r²SCAN+rVV10 single points in our DFT code, with a search for lower electronic states (60 atoms): 84 s on 8 vCPUs (AMD EPYC).", "r²SCAN+rVV10 relaxations and elastic bands of the clean wall in the defect's cell, in our DFT code, with starts or steps proposed by the learned potential PET-MAD (240 atoms): 7,492 s on 32 vCPUs (AMD EPYC 9755).", "r²SCAN+rVV10 relaxations of the defect with the wall at one place, in our DFT code, with starts or steps proposed by the learned potential PET-MAD, 8 runs (239 atoms): 272 to 1,205 s each on 16 vCPUs (AMD EPYC, Intel Xeon).", "r²SCAN+rVV10 relaxations in our DFT code, where the defect's forms at the wall's places differed, from each other's (239 atoms): 3,674 s on 16 vCPUs (Intel Xeon).", "r²SCAN+rVV10 elastic bands of one step of the wall, in our DFT code, with starts or steps proposed by the learned potential PET-MAD, 5 runs (239 atoms): 1,189 to 8,814 s each on 16 vCPUs (AMD EPYC, Intel Xeon).", "r²SCAN+rVV10 single points in our DFT code, with a search for lower electronic states, 2 runs (239 to 240 atoms): 507 to 1,950 s each on 16 vCPUs (AMD EPYC, Intel Xeon).", "r²SCAN relaxation of the unit cell in our DFT code, with starts or steps proposed by the learned potential PET-MAD, and its Berry phases (4 atoms): 23 s on 8 vCPUs (AMD EPYC).", "r²SCAN single points in our DFT code, with a search for lower electronic states, 2 runs (239 to 240 atoms): 753 to 1,759 s each on 16 vCPUs (Intel Xeon).", "PBEsol relaxation of the unit cell in our DFT code, with starts or steps proposed by the learned potential PET-MAD, and its Berry phases (4 atoms): 19 s on 8 vCPUs (AMD EPYC).", "PBEsol single points in our DFT code, with a search for lower electronic states, 2 runs (239 to 240 atoms): 450 to 4,957 s each on 16 vCPUs (Intel Xeon).", "LDA relaxation of the unit cell in our DFT code, with starts or steps proposed by the learned potential PET-MAD, and its Berry phases (4 atoms): 22 s on 8 vCPUs (AMD EPYC).", "LDA single points in our DFT code, with a search for lower electronic states, 2 runs (239 to 240 atoms): 348 to 1,116 s each on 16 vCPUs (AMD EPYC, Intel Xeon).", "HSE06 relaxation of the unit cell in our DFT code, with starts or steps proposed by the learned potential PET-MAD (4 atoms): 25 s on 8 vCPUs (AMD EPYC).", "HSE06 single points in our DFT code, with a search for lower electronic states, 2 runs (239 to 240 atoms): 8,762 to 11,274 s each on 32 vCPUs (AMD EPYC, Intel Xeon)."]}